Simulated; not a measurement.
{"formula": "C16H14Ag4I5N", "space_group": "Pc", "property": "relaxed structure and formation energy", "method": {"name": "r²SCAN+rVV10", "program": "dft", "known_error": "On molecular and organic crystals with hydrogen in our tests, none with a Hubbard U, it put 14 formation energies 0.1 eV per atom below their measured enthalpies, and made volumes 5% too small, on average. Its competing phases and elements may have used any of our builds. Put on one zero, their energies agreed within 0.13 meV per atom in nine of ten, but about one magnetic run in fifty ended in another state."}, "notes": ["The values with spin–orbit coupling rest on a further run, with no atom moved. All the others leave it out.", "The hull is built from a list of measured and predicted phases of these elements, in the same method. Most of those were relaxed by a learned potential and then loosely by DFT, which in a few left the potential's cell as it was.", "In our tests the cohesive energies of 22 transition metals missed by 0.4 eV per atom on average, and a compound carries its elements' errors in proportion.", "The formation energy leaves out zero-point energy, which matters with so much hydrogen.", "An organic compound can lie far above the hull and still keep, since its bonds change only over high barriers.", "The groups are judged by their atoms' distances, and leave out bonds to metals.", "A label such as Ag1 counts that element's sites, in the structure's order.", "The formation energy is relative to fcc Ag, graphite, N₂ molecules, H₂ molecules and solid I₂.", "Our list of phases has no other structure of this formula, so none was compared.", "r²SCAN+rVV10 puts Cu's and Ag's filled d levels too high, so such a compound's gap is typically 0.6 to 1.1 eV too narrow, and can close.", "With spin–orbit coupling a gap in r²SCAN+rVV10 is usually too narrow, so it needn't be nearer the real one than the gap without."], "caution": "Some of these results are doubtful; see the notes after them.", "structure": {"cell": {"a": 12.875, "b": 4.509, "c": 21.75, "beta": 112.34}, "sites": [["Ag", "2a", 0, -0.026, 0], ["Ag", "2a", 0.0705, 0.4705, 0.9325], ["Ag", "2a", 0.1215, 0.4947, 0.1486], ["Ag", "2a", 0.1589, 0.0202, 0.2468], ["C", "2a", 0.421, -0.022, 0.9382], ["C", "2a", 0.4272, 0.2314, 0.4865], ["C", "2a", 0.4797, 0.0128, 0.2115], ["C", "2a", 0.4965, 0.1832, 0.6676], ["C", "2a", 0.5181, 0.07, 0.93], ["C", "2a", 0.5307, 0.3507, 0.5266], ["C", "2a", 0.5376, 0.4131, 0.0769], ["C", "2a", 0.5669, 0.0899, 0.2717], ["C", "2a", 0.6027, 0.313, 0.6841], ["C", "2a", 0.6215, 0.049, 0.4698], ["C", "2a", 0.6278, 0.2596, 0.5178], ["C", "2a", 0.6714, 0.0326, 0.7881], ["C", "2a", 0.6919, 0.2378, 0.7449], ["C", "2a", 0.7256, 0.36, 0.1593], ["C", "2a", 0.7981, 0.3675, 0.7604], ["C", "2a", 0.8149, 0.4312, 0.2177], ["N", "2a", 0.6243, 0.5165, 0.6429], ["H", "2a", 0.3402, 0.0701, 0.9072], ["H", "2a", 0.3511, 0.3029, 0.4925], ["H", "2a", 0.3973, 0.1105, 0.1992], ["H", "2a", 0.4273, 0.2352, 0.6216], ["H", "2a", 0.4574, 0.3806, 0.082], ["H", "2a", 0.5131, 0.2367, 0.893], ["H", "2a", 0.5506, 0.2462, 0.3049], ["H", "2a", 0.562, 0.2014, 0.0624], ["H", "2a", 0.6976, 0.0214, 0.9638], ["H", "2a", 0.7091, 0.3536, 0.5476], ["H", "2a", 0.7402, -0.0249, 0.834], ["H", "2a", 0.7342, 0.2025, 0.1239], ["H", "2a", 0.8662, 0.3066, 0.8063], ["H", "2a", 0.8953, 0.3257, 0.2283], ["I", "2a", 0.08, 0.0432, 0.355], ["I", "2a", 0.2155, 0.26, 0.0602], ["I", "2a", 0.3036, 0.4813, 0.7763], ["I", "2a", 0.8531, 0.5025, 0.443], ["I", "2a", 0.9616, 0.0482, 0.6293]], "relaxed_in": "r²SCAN+rVV10", "before_relaxation": {"source": "a measured one from the Crystallography Open Database", "space_group": "Pc", "cell": {"a": 12.944, "b": 4.572, "c": 22.34, "beta": 112.97}, "sites": [["Ag", "2a", 0, 0.0071, 0], ["Ag", "2a", 0.0817, 0.4508, 0.919], ["Ag", "2a", 0.1261, 0.4805, 0.1312], ["Ag", "2a", 0.1711, 0.042, 0.2476], ["C", "2a", 0.4333, 0.0026, 0.9288], ["C", "2a", 0.441, 0.1997, 0.4762], ["C", "2a", 0.4937, 0.0258, 0.2009], ["C", "2a", 0.5064, 0.1593, 0.6558], ["C", "2a", 0.5271, 0.0868, 0.9216], ["C", "2a", 0.5396, 0.3166, 0.5168], ["C", "2a", 0.5488, 0.4535, 0.0647], ["C", "2a", 0.5756, 0.083, 0.2604], ["C", "2a", 0.6112, 0.2836, 0.6732], ["C", "2a", 0.6291, 0.0288, 0.4594], ["C", "2a", 0.6335, 0.2158, 0.5054], ["C", "2a", 0.6765, 0.0457, 0.7771], ["C", "2a", 0.6998, 0.227, 0.7346], ["C", "2a", 0.7365, 0.3909, 0.1472], ["C", "2a", 0.8052, 0.3687, 0.7499], ["C", "2a", 0.8214, 0.4467, 0.2055], ["N", "2a", 0.634, 0.4799, 0.6302], ["H", "2a", 0.364, 0.0795, 0.9022], ["H", "2a", 0.3754, 0.2582, 0.4806], ["H", "2a", 0.4247, 0.1182, 0.19], ["H", "2a", 0.4481, 0.1981, 0.616], ["H", "2a", 0.4765, 0.4285, 0.0677], ["H", "2a", 0.5227, 0.2259, 0.8903], ["H", "2a", 0.5618, 0.2092, 0.2892], ["H", "2a", 0.5681, 0.2701, 0.0498], ["H", "2a", 0.6936, 0.0227, 0.9532], ["H", "2a", 0.7037, 0.2864, 0.5325], ["H", "2a", 0.7318, 0.0114, 0.8181], ["H", "2a", 0.7485, 0.2621, 0.1184], ["H", "2a", 0.8634, 0.3361, 0.7899], ["H", "2a", 0.8911, 0.3593, 0.2155], ["I", "2a", 0.0852, 0.0607, 0.3463], ["I", "2a", 0.2226, 0.2654, 0.0467], ["I", "2a", 0.3029, 0.4617, 0.7572], ["I", "2a", 0.8711, 0.4745, 0.4358], ["I", "2a", 0.9765, 0.0572, 0.626]]}}, "values": {"formation_energy_eV_per_atom": -0.077, "energy_above_hull_meV_per_atom": 132, "cohesive_energy_eV_per_atom": 4.6, "band_gap_eV": 1.25, "gap_is_direct": true, "least_direct_gap_eV": 1.25, "density_g_per_cm3": 3.66, "volume_Å3_per_atom": 14.6, "magnetic_order": "none", "formation_energy_with_spin_orbit_eV_per_atom": -0.074, "band_gap_with_spin_orbit_eV": 1.1, "least_direct_gap_with_spin_orbit_eV": 1.1, "covalent_groups_of_non_metals_per_formula_unit": {"C16H14N": 1}, "dimensions_of_bonding": 2, "is_polar": true, "nearest_neighbours_Å": {"C–H": 1.08, "C–N": 1.34, "C–C": 1.37, "Ag–I": 2.8}, "neighbours": {"Ag1 and Ag3": "4 I at 2.82 to 3.12 Å and 2 Ag at 2.93 to 3.10 Å [AgI₄, with angles of 93 to 155°; more I from 3.67 Å]", "Ag2 and Ag4": "4 I at 2.80 to 2.90 Å and 2 Ag at 2.93 to 3.10 Å [AgI₄, with angles of 98 to 133°]", "C1, C2, C3, C4, C5, C8, C10, C11, C12, C15 and C16": "1 H at 1.08 to 1.09 Å and 2 C at 1.37 to 1.41 Å (C–C–C 119 to 122°)", "C6 and C13": "3 C at 1.39 to 1.51 Å", "C7": "2 H at 1.09 Å (108° apart), 1 N at 1.48 Å and 1 C at 1.51 Å (N–C–C 112°)", "C9": "1 N at 1.38 Å and 2 C at 1.40 and 1.42 Å", "C14": "1 H at 1.08 Å, 1 N at 1.34 Å and 1 C at 1.39 Å (N–C–C 122°)", "N": "3 C (1 at 1.34, 1 at 1.38 and 1 at 1.48 Å)", "H1, H2, H3, H4, H5, H6, H7, H8, H9, H10, H11, H12, H13 and H14": "1 C at 1.08 to 1.09 Å", "I1, I2 and I3": "3 Ag at 2.80 to 2.90 Å", "I4": "3 Ag (1 at 2.82, 1 at 2.90 and 1 at 2.98 Å)", "I5": "4 Ag at 2.83 to 3.12 Å"}, "lowest_mixture_of_other_formulas": [{"formula": "C", "share_of_atoms": 0.338}, {"formula": "CH4", "space_group": "I-43m", "share_of_atoms": 0.312, "formation_energy_eV_per_atom": -0.258, "structure_is_from": "the Materials Project"}, {"formula": "AgI", "space_group": "P6_3mc", "share_of_atoms": 0.2, "formation_energy_eV_per_atom": -0.269, "structure_is_from": "the Materials Project"}, {"formula": "NH4I", "space_group": "P4/nmm", "share_of_atoms": 0.15, "formation_energy_eV_per_atom": -0.499, "structure_is_from": "the Materials Project"}], "energy_above_that_mixture_meV_per_atom": 132}, "measured": ["Measured at an unlisted temperature: a = 12.944 Å, b = 4.572 Å, c = 22.340 Å and β = 112.97° (Hao et al., RSC Adv., 2016; COD 7226526). The relaxed volume is 4.1% smaller. In the measured cell, the relaxed fractional coordinates put the farthest atom 0.35 Å from its measured place. One Ag atom's nearest Ag in the measured crystal lies at 3.15 Å, and in the relaxed one those two lie 2.93 Å apart. Either the calculation or the measurement may be at fault, since published coordinates are often much less sure than the cell."], "notes_on_the_results": {"notes": ["DFT reaches this structure both by itself and after a learned potential has taken the relaxation's first steps. No distortion of lower symmetry was looked for, except any that an order of spins or orbitals brings, so the crystal may be unstable against one.", "The crystal's relaxation moved far from the starting structure.", "Through their 4 I, Ag1 and Ag4 each share edges with 2 Ag, and corners with 5 Ag (Ag–I–Ag 64 to 129°). Through its 4 I, Ag2 shares an edge with 1 Ag, and corners with 6 Ag (Ag–I–Ag 64 to 129°). Through its 4 I, Ag3 shares edges with 3 Ag, and corners with 4 Ag (Ag–I–Ag 78 to 104°). That count leaves out C and N.", "The strongest bonds, judged by their lengths, form layers and separate C₁₆H₁₄N groups, and the shortest contact between those is C–H at 2.57 Å. That joins two of one kind of part, and not parts of different kinds. Between atoms other than H it is C–C at 3.32 Å.", "No lower state came from starting with parallel or opposed spins.", "The band gap is direct, at Γ.", "Its band edges weren't searched for again with spin–orbit coupling, so its gap with that may be too wide."]}, "run_times": {"relaxation_and_ground_state": ["The learned potential PET-MAD, first guess at the structure, which DFT may not use (80 atoms): 3.4 min on 4 vCPUs (AMD EPYC).", "r²SCAN+rVV10 single point, 5 runs (80 atoms, 8 k-points): from 10 s (light settings) to 87 s (spin-polarised) on 16 vCPUs, summing to 3.4 min.", "r²SCAN+rVV10 relaxation, 3 runs (80 atoms): from 30 s (36 k-points, 2 steps) to 77 s (8 k-points, 12 steps) on 16 vCPUs (AMD EPYC), summing to 2.8 min.", "r²SCAN+rVV10 single point with band energies, 2 runs (80 atoms, 15 k-points): 22 s (bands at 6 k-points) and 68 s (bands at 39 k-points) on 16 vCPUs (AMD EPYC).", "r²SCAN+rVV10+SOC single point with band energies (80 atoms, 8 k-points, bands at 11 k-points): 6.7 min on 16 vCPUs (Intel Xeon).", "Together these used 4.1 vCPU-hours."]}}